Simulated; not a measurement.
{"formula": "Fe3GeTe2", "space_group": "P6_3/mmc", "property": "phonon-limited electrical resistivity", "method": {"name": "An attempt at harmonic phonons and their coupling to each spin's electrons by linear response in PBEsol, without spin–orbit coupling, and then at the Boltzmann equation with the spins held as they came out, whose result our own script scales to the converged plasma energies", "program": "dft"}, "notes": ["Magnons and disorder of the spins are left out. They add to the resistivity and mix the two spins' currents, the more so the nearer the ordering temperature is, which isn't calculated here.", "The second relaxation and the linear response have no dispersion forces.", "These numbers are for spins that are held in order, which can itself make directions differ. If the real crystal orders only below 300 K, or not at all, then at 300 K its current isn't polarised, and any disordered moments may scatter more than the phonons do.", "It's in PBEsol since we don't run r²SCAN's linear response on magnets.", "The remaining notes are on the crystal's structure and ground state.", "r²SCAN+rVV10 can give a metal moments that are too large, or that the real one lacks, and can choose the wrong order."], "caution": "Some of these results are doubtful; see the notes after them.", "values": {"resistivity_300K_microohm_cm": null}, "structure": {"cell": {"a": 4.033, "c": 16.561}, "sites": [["Fe", "2c", "1/3", "2/3", 0.25], ["Fe", "4e", 0, 0, 0.1768], ["Ge", "2d", "1/3", "2/3", 0.75], ["Te", "4f", "1/3", "2/3", 0.0925]], "relaxed_in": "r²SCAN+rVV10", "starting_structure": "a calculated one from the Materials Cloud three-dimensional crystals database, as copied in the data set Massive Atomic Diversity"}, "ground_state": {"method": "r²SCAN+rVV10", "program": "dft", "energy_above_hull_meV_per_atom": 18, "magnetic_order": "ferromagnetic"}, "notes_on_the_results": {"notes": ["No value is given. Its Fermi surface has features that are too fine for the mesh. There were 2 runs, in which the phonons' mesh, the k-points and the Fermi surface's mesh stood for supercells of the following widths. At 12, 36 and 96 Å, the Fermi surface wasn't well resolved. At 12, 36 and 143 Å, the same happened. No larger mesh was tried, by our limits on a calculation's memory and time.", "The run's numbers follow all the same. They may be far off.", "The DFT code relaxed the crystal again in PBEsol, starting from the ground state's magnetic order, where its volume is 4.3% smaller. The moments within its atoms' spheres are 21% below the ground state's, and its net moment is 6.06 μB per formula unit, against the ground state's 6.95. Linear response gave its harmonic phonons and their coupling to each spin's electrons, on a mesh that stands for a supercell 12 Å wide.", "With the spins held as they came out, the Boltzmann equation gives a perfect crystal 69.4 μΩ cm from phonons at 300 K, as the inverse of its mean conductivity. It is 51.2 in the plane of a and b, and 240 along c. The mean free path, weighted by the current, is 3.59 nm.", "Carriers, in PBEsol: those of the majority spin have a plasma energy of 2.52 eV and 0.36 states per eV per atom, with λ = 0.50 and λ_tr = 0.54. Those of the minority have a plasma energy of 1.53 eV and 0.47 states per eV per atom, with λ = 0.40 and λ_tr = 0.47. λ_tr counts each collision by how much it turns the current.", "By Ziman's formula, each spin's conductivity goes as its plasma energy squared over λ_tr. If only phonons scatter, and no collision flips a spin, the current's spin polarisation is then +40% in the mean over directions, and runs from +34% to +93% with the direction.", "By Drude's formula, the resistivity is scaled from the plasma energies on the Fermi surface's mesh to the converged ones. On half as many points along each axis of that mesh, it differs by up to 1%. For a spin that carries much of the current, the density of states on the mesh for the Fermi surface is 45% below the converged one, so λ is probably about as much too low. These numbers are from the run at 12, 36 and 143 Å. The phonons were calculated directly at none of the wavevectors that would double the primitive cell, so an instability there could be missed."], "on_the_method": {"known_error": "It leaves out magnons and disorder of the spins, and in our tests it gave 0.24 to 0.79 times the measured resistivities of seven magnets that are ordered at 300 K, and Fe's current a polarisation of 21%, against 77% measured in a film (arXiv:2412.20531). Those runs had passed the checks that this one failed."}}, "run_times": {"this_property": ["PBEsol single point (12 atoms, 72 k-points, spin-polarised): 13 s on 4 vCPUs (AMD EPYC).", "PBEsol relaxation, 2 runs (12 atoms, spin-polarised): 18 s (441 k-points, 3 steps) and 19 s (243 k-points, 7 steps) on 16 vCPUs (AMD EPYC).", "PBEsol DFPT electron–phonon coupling with its ground state and Boltzmann resistivity, 2 runs (12 atoms, 243 k-points, 9-point q-mesh, spin-polarised): 48 min (4,608-point fine k- and q-mesh) and 2.6 h (15,552-point fine k- and q-mesh) on 60 vCPUs (Intel Xeon).", "Together these used 204 vCPU-hours."]}}